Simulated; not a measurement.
{"series": "On the (100) face of a rock-salt oxide, a metal atom takes 1 CF₃COO", "what_changes": "the compound", "about": "These values are gathered from the members' own records, and the series may have further members that aren't given here. A pair of members is compared in the methods that have both. The methods disagree on it if two put it in opposite orders, each by more than any stated margin, and it's otherwise too close to tell if one is within that margin. Signs are counted likewise. A percentage is null where the mean size is within the margin. Agreement between methods doesn't show that they're right.", "quantities": [{"quantity": "the energy to take up the last ligand from its acid, in eV", "methods_and_checks": ["A model of a step in thermal atomic layer etching. Materials and reagents are varied systematically, so this pair needn't be a known or workable etch. Each value is the energy of its equation's right side less the left, so a large positive one is a very unfavourable step. What isn't in square brackets is a gas. Each gas is the one written molecule, though some would condense or form dimers, as those of Al and Ga do strongly. Plane-wave PAW DFT, with no zero-point terms. Learned potentials proposed the structures, r²SCAN+rVV10 converged them, and any other method is a single point on those. RPBE has no dispersion term, so can put a state that dispersion binds, as it does a large adsorbed molecule, far too high. This sort missed our check against whether acetylacetone etches oxide powders continuously, a little or not at all, which tests only an order. Over 9 cases, the energy of an atom's whole removal from one flat face in r²SCAN+rVV10 put 7 of 20 like pairs (35%) in the measured order, where the mark was 75% and chance gives 50%. So these energies alone don't tell which oxides an acid etches. No other acid was tested. Split afterwards, 4 of 6 pairs of one valence were right, but only 3 of the other 14. The likely reason is that these energies lack the entropy of the gas that is used up, and so favour a metal that takes more ligands. With two or more ligands on the atom, one search alone can miss a far lower form. "], "members": [{"member": "CoO", "note": "[surface] + CF₃COOH → [Co with 1 CF₃COO, 1 H]. HSE06-D3(BJ) and rev-vdW-DF2 are less sure here.", "r²SCAN+rVV10": -1.85, "HSE06-D3(BJ)": -1.66, "rev-vdW-DF2": -1.46, "RPBE": -0.27}, {"member": "MgO", "note": "[surface] + CF₃COOH → [Mg with 1 CF₃COO, 1 H].", "r²SCAN+rVV10": -2.06, "HSE06-D3(BJ)": -1.97, "rev-vdW-DF2": -1.66, "RPBE": -0.7, "ωB97M-V": -2.0}], "agreement": {"margin": 0.03, "all methods but RPBE": {"on_each_member's_sign": {"agree": 2, "disagree": 0}, "on_each_pair's_order": {"agree": 1, "disagree": 0}}, "all methods": {"on_each_member's_sign": {"agree": 2, "disagree": 0}, "on_each_pair's_order": {"agree": 1, "disagree": 0}}, "HSE06-D3(BJ) against r²SCAN+rVV10": {"on_each_member's_sign": {"agree": 2, "disagree": 0}, "on_each_pair's_order": {"agree": 1, "disagree": 0}, "mean_difference": 0.14, "mean_absolute_difference_as_percent_of_the_mean_size": 7.2, "mean_absolute_difference_in_changes_between_members_as_percent_of_their_mean_size": 47.6}, "rev-vdW-DF2 against r²SCAN+rVV10": {"on_each_member's_sign": {"agree": 2, "disagree": 0}, "on_each_pair's_order": {"agree": 1, "disagree": 0}, "mean_difference": 0.395, "mean_absolute_difference_as_percent_of_the_mean_size": 20.2, "mean_absolute_difference_in_changes_between_members_as_percent_of_their_mean_size": 4.8}, "RPBE against r²SCAN+rVV10": {"on_each_member's_sign": {"agree": 2, "disagree": 0}, "on_each_pair's_order": {"agree": 1, "disagree": 0}, "mean_difference": 1.47, "mean_absolute_difference_as_percent_of_the_mean_size": 75.2, "mean_absolute_difference_in_changes_between_members_as_percent_of_their_mean_size": 104.8}}}]}